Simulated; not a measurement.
{"formula": "Ba6Ag3N", "space_group": "P2_1/c", "property": "orbital make-up of the electronic states", "method": {"name": "r²SCAN, with Löwdin's projections of the states", "program": "our DFT code", "known_error": "In our tests on 61 crystals, our DFT code and VASP agreed within 0.05 eV on a centre and 1 point on a share nine times in ten, but another choice of orbitals often changes a share by 10 to 60% of itself, and typically moves a centre by 0.1 eV, or by 0.3 for an early metal's d and 0.7 for a metal's p."}, "notes": ["Our DFT code projects the states on free atoms' orbitals, made orthogonal by Löwdin's method, and our own script averages over energy, so counts and shares are approximate."], "caution": "Some of these results are doubtful; see the notes after them.", "values": {"filled_shells": null, "shares_at_the_fermi_level_percent": null}, "structure": {"cell": {"a": 7.848, "b": 8.602, "c": 13.758, "beta": 123.72}, "sites": [["Ba", "4e", 0.1511, 0.1633, 0.4428], ["Ba", "4e", 0.2854, 0.7116, 0.4404], ["Ba", "4e", 0.3947, 0.0333, 0.2746], ["Ag", "2a", 0, 0, 0], ["Ag", "4e", 0.2048, 0.0989, 0.7484], ["N", "2d", 0.5, 0, 0.5]], "relaxed_in": "r²SCAN", "starting_structure": "a calculated one from the Alexandria database"}, "ground_state": {"method": "r²SCAN", "program": "our DFT code", "energy_above_hull_meV_per_atom": 65, "magnetic_order": "ferromagnetic", "kind_of_order_is_decided_in_this_method": false}, "notes_on_the_results": {"notes": ["A run for this analysis departs from the ground state's: a moment differs by 0.40 μB. So one of the two isn't converged, or they are in different states. For that reason its figures, which follow, don't count as the crystal's values. Filled states per atom, of the shells that this analysis covers, with their centre, and in brackets their mean energies around the 10% and the 90% mark: Ba 5p, 6.0 electrons at −14.29 eV (−14.70 to −13.89); Ag 4d, 9.9 electrons at −4.89 eV (−5.15 to −4.71); N 2p, 4.8 electrons at −1.91 eV (−2.29 to −1.34). Energies are from the Fermi level, and states are counted down to −12 eV, or −17 for Ba 5p. A shell may have gaps between its marks, and a little weight in a distant band can pull either one far out.", "A run for this analysis departs from the ground state's: a moment differs by 0.40 μB. So one of the two isn't converged, or they are in different states. For that reason its figures, which follow, don't count as the crystal's values. States at the Fermi level, per eV and per atom of each element: Ba 5d 0.738, Ag 4d 0.019 and N 2p 0.161. So the states there are 67% Ba 5d, 1% Ag 4d, 2% N 2p and 30% in other orbitals. The d shell of Ba is wide enough to take in part of its neighbours' states, so its share can be too high. All the states, of both spins, per eV and atom: 0.664 at the Fermi level. Below it they average 0.716 over 0.3 eV and 0.403 over 1.5 eV, and above it 0.667 and 1.087. Within 1.5 eV of the Fermi level, and averaged over about 0.1 eV, that density is highest (1.42) at +0.95 eV. Unaveraged, it is under 0.002, as in a gap or a very light band, from about −1.43 to −1.18 eV.", "The remaining notes are on the crystal's structure and ground state.", "The magnetic order is undecided, since no order with opposed spins was tried. DFT often gives a metal weak moments that the real one lacks, so this one's may not be real."]}, "run_times": {"this_property": ["Our DFT code, r²SCAN single point with density of states, 4 runs (20 atoms, 432-point k-mesh for the density of states, spin-polarised): from 13 min (60 k-points) to 18 min (245 k-points) on 16 vCPUs (AMD EPYC), summing to 62 min.", "Of these, the runs added for the analysis of the shells (methods run: r²SCAN) used 8.5 vCPU-hours.", "Of these, the runs added for the analysis of the Fermi level (methods run: r²SCAN) used 8.2 vCPU-hours.", "A calculation may also rest on runs that weren't added for it."]}}